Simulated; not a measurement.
{"what": "The least recoil energy that knocks SiF off a surface, as in sputtering and in the ion step of plasma atomic layer etching", "surface": "bare Si(100), with buckled dimers (p(2×2)), then modified (added HF: 2 in the cell, or 1.7 per nm²)", "kick": "It's given to the group SiF, led by its Si, along the outward normal. All its atoms get the same velocity, whereas a real collision usually hits one. Of a recoil of the Si alone, only 60% would be the motion of the group as a whole, so its threshold could be quite different.", "series": "Other records change the material, its ending, the modifier, its coverage, the kicked atoms or the angle.", "method": "Born–Oppenheimer molecular dynamics in plane-wave PAW DFT, with r²SCAN in VASP, a cutoff of 400 eV and no dipole correction. It has a shifted 2×2 mesh, Gaussian smearing of 0.08 eV, whose free energy it follows, and the PAW files F, H and Si.", "search": "The kicked atoms are given one common velocity, and the rest start still, at 0 K. Velocity Verlet moves them on VASP's forces, with no thermostat and a time step that keeps each move under about 0.1 Å. As bonds stretch, the electrons are solved again from spin-polarised starts, and a lower state is taken. A trial near the threshold then goes back to about where that state became the lower. The energy that it still gains is added to the outward motion of the kicked atoms and their ligands. A trial ends once the leading atom has turned back, or has come clear, with whatever it carries, by 2.5 Å more than the covalent radii's sum and at least 4 Å, or by 0.8 Å less once it's over the whole slab and pulled by under 0.2 eV/Å. One that does neither in 1.6 ps or 700 steps, or that nears the slab's next image, counts as not leaving. One that is clear counts as leaving if it has energy to spare. That is its kinetic energy along the normal, less the binding that remains and the numerical drift of the total energy, of which a hot molecule, or one with atoms that weren't kicked, is charged only its rise's share. The binding comes from the slab and the fragment calculated apart, each neutral and as it stands. Kicks are tried until one that takes it off and one that doesn't lie within 6%. That assumes that a stronger kick never does less, which can fail where the atom runs into others or can take them with it. Where that seemed likely, a weaker kick was tried too.", "limits": "This is one site and one direction, and counts only the first flight. What leaves is taken to be neutral, and the electrons stay in their lowest state that was found. Their total spin is free to change, which a real flight may be too quick for, and would then cost more. There are no vibrations, which would spread the threshold, and no spin–orbit coupling, which would lower it for a heavy open-shell atom. It isn't the ion energy at which sputtering begins, since an ion passes on only part of its energy, and that has to be turned outwards.", "check_against_measurements": "Three thresholds in r²SCAN were checked against electron-beam damage. A threshold's largest part is the energy to free an atom, which was checked by 24 elements' cohesive energies, without zero-point or spin–orbit terms. In r²SCAN those are a mean of 0.36 eV (6%) off, and the differences between elements 0.51 eV (25%), of which 94% have the right sign. The three thresholds meet the marks that were set beforehand, but those differences miss theirs, of 20%, so a comparison between elemental solids is rough. Si's own cohesive energy is 4.67 eV, 0.2% over its sublimation enthalpy at 298 K (CODATA, 1989). Its bonds to other elements weren't checked.", "slab": "F₂H₁₈Si₅₆, over 118 Å². The slab was cut from the bulk crystal, with 7 atomic layers and an H-capped back. The lowest 2 layers and their H are held. Of the surface before its modification: The p(2×2) buckling stands in for the real face's closely related c(4×2). The modified layer is the lowest, in r²SCAN+rVV10 in our DFT code, of those that learned potentials proposed after 4,654 trial structures. A plasma leaves a layer that is less ordered, and often thicker. Its lattice is r²SCAN+rVV10's, from our DFT code. Its free atoms were relaxed in r²SCAN in VASP, to a largest force of 0.03 eV/Å.", "threshold_in_r²SCAN": {"eV": 8.23, "between_eV": [8.012, 8.453], "found": "as the middle of those two kicks, to within 2.7%", "the_Si_leaves_just_above_it_as": "SiF", "ratio_to_the_frozen_removal_energy": 1.31, "note": "After a kick of 8.012 eV, SiF turns back, with any bonds to the slab stretched far or broken. It then still has 0.8 eV of sideways motion, and wasn't followed further, so it might bounce off, and a kick under this threshold remove it in the end."}, "the_kicked_atoms": {"about": "In r²SCAN, before the kick. Bonds are judged by distance, up to 1.25 times the covalent radii's sum, but none is counted between a compound's cations, and only one for an H on a non-metal. Bader's charges scatter by about 0.1 e between like atoms, and divide a bond between the host's own atoms unreliably.", "kicked_mass_Da": 47.1, "depth_of_the_Si_under_the_highest_atom_Å": 1.5, "bonds_to_the_rest_Å": {"Si–Si": [2.36, 2.36, 2.41]}, "bonds_within_the_group_Å": {"Si–F": [1.62]}, "Bader_charges_e": {"the_kicked_Si": 0.82, "the_whole_group": -0.04, "mean_of_the_atoms_that_hold_it": {"Si": 0.18}}, "the_slab's_gap_on_these_k_points_eV": 0.79}, "frozen_removal_energy": {"about": "The energy to take the kicked atoms far away with every atom frozen, theirs and the slab's, as single points on the r²SCAN structure. The slab and the free atoms are each neutral, and each the lowest that a few starting spins led to. The other methods start from r²SCAN's electronic states, and only rVV10 has long-range dispersion. Nothing relaxes, so it's more than a desorption energy.", "eV": {"r²SCAN": 6.26, "r²SCAN+rVV10": 6.43, "PBEsol": 6.22, "RPBE": 5.52, "HSE06": 6.35}, "the_methods": "agree that it costs energy", "spread_eV": 0.91, "spread_%_of_r²SCAN's": 14.5, "moments_in_r²SCAN_μB": {"free SiF": 1, "the slab that is left": 0.99}}, "trials_in_r²SCAN": [{"kick_eV": 8.012, "outcome": "the Si turned back, while still moving fast sideways", "after_fs": 372, "steps_calculated": 258, "highest_rise_of_the_group's_centre_Å": 4.5, "gained_by_changes_of_spin_state_eV": 0.07, "drift_of_the_total_energy_%_of_the_kick": 0.8}, {"kick_eV": 8.453, "outcome": "SiF leaves", "after_fs": 168, "steps_calculated": 120, "highest_rise_of_the_group's_centre_Å": 4.67, "kinetic_energy_along_the_normal_eV": 0.56, "binding_that_remains_eV": 0.18, "spare_eV": 0.35, "gained_by_changes_of_spin_state_eV": 0.03, "drift_of_the_total_energy_%_of_the_kick": 1.0}, {"kick_eV": 9.068, "outcome": "SiF leaves", "after_fs": 123, "steps_calculated": 91, "highest_rise_of_the_group's_centre_Å": 4.36, "kinetic_energy_along_the_normal_eV": 1.43, "binding_that_remains_eV": 0.21, "spare_eV": 1.17, "gained_by_changes_of_spin_state_eV": 0.07, "drift_of_the_total_energy_%_of_the_kick": 1.3}], "the_slowest_flight_that_left": {"about": "In r²SCAN, after the kick of 8.453 eV. The rise, the kinetic energy and the pull are along the normal, for the centre of mass of the kicked atoms with any ligands that hung on them, less any that have broken away. Their moment is that within the PAW spheres, which hold only part of it.", "columns": ["fs", "rise_Å", "kinetic_energy_eV", "the_cell's_potential_energy_eV", "pull_back_eV_per_Å", "moment_μB"], "rows": [[8.8, 0.51, 7.51, 0.94, 3.39, 0.0], [19.3, 1.05, 5.3, 2.89, 4.4, 0.0], [31.3, 1.55, 3.49, 4.51, 2.43, 0.04], [44.8, 2.02, 2.68, 5.12, 1.27, 0.02], [61.3, 2.53, 2.06, 5.45, 1.22, 0.0], [79.3, 3.02, 1.5, 6.03, 1.09, 0.0], [101.8, 3.53, 1.05, 6.46, 0.76, 0.15], [127.3, 4.01, 0.77, 6.63, 0.46, 0.2], [157.3, 4.51, 0.6, 6.83, 0.25, 0.26]], "hardest_pull_eV_per_Å": 4.42, "at_a_rise_of_Å": 1.11, "as_SiF_comes_clear": {"angle_from_the_normal_deg": 43, "kinetic_energy_of_its_sideways_motion_eV": 0.5, "kinetic_energy_of_its_rotation_and_vibration_eV": 0.06, "kinetic_energy_of_the_slab_eV": 0.57, "largest_move_of_an_atom_of_the_slab_Å": 1.35}}, "tests_of_the_method": {"The frozen removal energy in r²SCAN on a Γ-centred 3×3 mesh": {"eV": 6.26, "difference_eV": 0.0, "difference_%": 0.0}, "The whole search in r²SCAN with half the time step": {"eV": 8.22, "difference_eV": -0.01, "difference_%": -0.2, "between_eV": [7.998, 8.438], "note": "The kicks that were tried don't resolve this difference."}}, "structure": {"about": "In Å, with atoms counted from 0.", "cell": [[10.872, 0.0, 0.0], [0.0, 10.872, 0.0], [0.0, 0.0, 24.4]], "symbols": ["Si", "Si", "Si", "Si", "Si", "Si", "Si", "Si", "Si", "Si", "Si", "Si", "Si", "Si", "Si", "Si", "H", "H", "H", "H", "H", "H", "H", "H", "H", "H", "H", "H", "H", "H", "H", "H", "Si", "Si", "Si", "Si", "Si", "Si", "Si", "Si", "Si", "Si", "Si", "Si", "Si", "Si", "Si", "Si", "Si", "Si", "Si", "Si", "Si", "Si", "Si", "Si", "Si", "Si", "Si", "Si", "Si", "Si", "Si", "Si", "Si", "Si", "Si", "Si", "Si", "Si", "Si", "Si", "H", "F", "F", "H"], "positions": [[5.436, 5.436, 2.928], [8.154, 8.154, 2.928], [5.436, 0.0, 2.928], [8.154, 2.718, 2.928], [0.0, 5.436, 2.928], [2.718, 8.154, 2.928], [0.0, 0.0, 2.928], [2.718, 2.718, 2.928], [9.513, 6.795, 4.287], [1.359, 9.513, 4.287], [9.513, 1.359, 4.287], [1.359, 4.077, 4.287], [4.077, 6.795, 4.287], [6.795, 9.513, 4.287], [4.077, 1.359, 4.287], [6.795, 4.077, 4.287], [4.622, 4.638, 2.007], [6.25, 6.233, 2.007], [7.356, 7.339, 2.007], [8.951, 8.968, 2.007], [4.644, 10.056, 2.0], [6.227, 0.815, 2.0], [7.338, 1.927, 2.0], [8.969, 3.509, 2.0], [0.791, 6.251, 2.0], [10.08, 4.62, 2.0], [3.533, 8.945, 2.0], [1.903, 7.362, 2.0], [0.814, 0.798, 2.007], [10.057, 10.074, 2.007], [1.92, 1.904, 2.007], [3.515, 3.532, 2.007], [8.163, 5.425, 5.646], [0.037, 8.125, 5.641], [8.134, 0.021, 5.643], [10.835, 2.747, 5.641], [2.709, 5.446, 5.646], [5.402, 8.191, 5.645], [2.737, 10.85, 5.643], [5.469, 2.68, 5.645], [1.38, 6.791, 7.082], [4.075, 9.528, 7.099], [1.341, 1.356, 6.904], [4.087, 4.055, 6.922], [6.784, 6.816, 6.922], [9.53, 9.514, 6.904], [6.796, 1.344, 7.098], [9.492, 4.081, 7.083], [0.0, 5.436, 8.458], [2.729, 8.148, 8.497], [-0.001, -0.001, 8.239], [2.727, 2.677, 8.227], [5.435, 5.436, 8.253], [8.143, 8.194, 8.228], [5.435, 10.872, 8.522], [8.141, 2.724, 8.498], [4.228, 6.807, 9.785], [6.843, 9.4, 9.761], [4.029, 1.475, 9.761], [6.642, 4.065, 9.784], [9.464, 6.885, 9.708], [1.295, 9.587, 9.73], [9.576, 1.284, 9.729], [1.409, 3.988, 9.707], [3.471, 4.731, 10.5], [5.885, 7.752, 11.195], [2.248, 0.49, 10.95], [4.987, 3.121, 11.197], [7.4, 6.142, 10.496], [10.342, 8.699, 10.929], [8.624, 10.383, 10.951], [0.529, 2.173, 10.927], [8.292, -0.126, 12.357], [10.753, 8.26, 12.432], [0.115, 2.614, 12.428], [2.58, 10.998, 12.356]], "held_atoms": [0, 1, 2, 3, 4, 5, 6, 7, 8, 9, 10, 11, 12, 13, 14, 15, 16, 17, 18, 19, 20, 21, 22, 23, 24, 25, 26, 27, 28, 29, 30, 31], "kicked_atoms": [69, 73], "direction_of_the_kick": [0, 0, 1], "moves_of_over_0.2_Å_by_the_end_of_the_trial_at_8.453_eV": {"Si 50": [-0.14, -0.06, 0.15], "Si 53": [-0.02, 0.02, 0.35], "Si 57": [0.08, 0.33, 0.39], "Si 58": [-0.08, -0.15, 0.1], "Si 59": [0.2, 0.09, 0.06], "Si 60": [0.55, 0.34, 0.04], "Si 61": [-0.22, -0.31, -0.09], "Si 62": [-0.15, -0.05, 0.28], "Si 65": [0.39, -0.19, -0.54], "Si 66": [-0.18, -0.27, 0.07], "Si 67": [0.04, -0.02, -0.2], "Si 68": [0.64, 0.0, 0.06], "Si 69": [-0.37, 0.49, 4.89], "Si 70": [-0.2, 0.35, 0.73], "H 72": [-0.86, 1.03, -0.19], "F 73": [-1.78, 1.68, 4.36], "H 75": [-0.09, -0.22, 0.06]}}, "run_times": ["r²SCAN relaxation in VASP (76 atoms): 272 s on 32 vCPUs (AMD EPYC).", "single point in VASP (r²SCAN), 7 runs (74 to 76 atoms): 69 to 557 s each on 32 vCPUs (AMD EPYC, Intel Xeon).", "single points of a free atom or molecule in VASP, in several spin states (r²SCAN), 4 runs (2 atoms): 37 to 49 s each on 16 vCPUs (AMD EPYC, Intel Xeon).", "a leg of a r²SCAN trajectory in VASP, 23 runs (76 atoms): 1,141 to 5,273 s each on 32 vCPUs (AMD EPYC, Intel Xeon).", "single points in VASP (r²SCAN, r²SCAN+rVV10, PBEsol, RPBE), 2 runs (74 to 76 atoms): 151 to 268 s each on 32 vCPUs (AMD EPYC, Intel Xeon).", "single points of a free atom or molecule in VASP, in several spin states (r²SCAN, r²SCAN+rVV10, PBEsol, RPBE) (2 atoms): 59 s on 16 vCPUs (Intel Xeon).", "r²SCAN single point in VASP, with Bader's charges by critic2 (76 atoms): 137 s on 32 vCPUs (AMD EPYC).", "single points in VASP (r²SCAN, HSE06), 2 runs (74 to 76 atoms): 566 to 1,120 s each on 32 vCPUs (AMD EPYC, Intel Xeon).", "single points of a free atom or molecule in VASP, in several spin states (r²SCAN, HSE06) (2 atoms): 52 s on 16 vCPUs (AMD EPYC)."]}